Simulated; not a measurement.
{"material": "ScB₂ on GaN(000-1)", "family": "contacts to nitride semiconductors", "design": {"semiconductor": "GaN", "face": "(000-1)", "contact": "ScB2"}, "name": "ScB₂ on GaN(000-1)", "semiconductor": "GaN", "semiconductor_face": "(000-1)", "contact": "ScB2", "contact_structure": "relaxed from COD 1510831", "contact_space_group": "P6/mmm", "spin": "none, so any magnetic order is left out", "terminating_element": null, "segregated_element": null, "method": "Periodic cells of alternating semiconductor and contact, each with two interfaces and its own orientation of the contact, which takes the strain. The learned potential PET-MAD chose each cell's endings and arrangement. Our DFT code then relaxed all but the semiconductor's middle in r²SCAN (PAW, 480 eV). A barrier joins r²SCAN's Fermi level to the bulk's HSE06 band edges through the electrostatic potential in that middle, with spin–orbit coupling in the valence edge. It is the named face's, and the interface energy is the mean of that face's and the opposite one's. The interface energy is against the bulk semiconductor and the strained contact, whose strain energy is the learned potential's, at the chemical potentials given, which are in the middle of any range that is left free, and against the pure element for any added atoms. That with no reservoir has each cell at the potentials that favour it least, of those that the two crystals allow. A relaxation has settled once its forces are under 0.12 eV/Å and the next step promises under 0.03 eV, or once they are under 0.35 eV/Å and two steps have gained under 0.03 eV.", "check_against_measurements": {"summary": "This method failed its comparison with measurements on such contacts. Against published electron barriers of 13 contacts on GaN and AlN, it was 1.16 eV off (root mean square), though studies of n-type and p-type layers differ by more than that among themselves. Within one study, the difference between two contacts was 1.00 eV off, which is worse than the 0.42 eV of predicting none. AlGaN₂, BN, most compounds and interface energies are unchecked. That comparison came before the search was made to favour stoichiometric faces, and a rerun of most of its cases was still worse than predicting none. The calculated gaps of GaN and AlN are 3.15 and 5.61 eV, against a measured 3.43 (Liu et al., MRS Proceedings) and 6.02 (Physical Review B 82, 075208, 2010). So these values are this method's, and aren't known to be a real contact's.", "properties": {}}, "notes": ["with one cell, the barrier is that of the arrangement found, and another search could give a different one", "on this polar face the barrier is rough, as the potential's slope in the semiconductor's middle is followed in a straight line to the face", "every interface is clean and at 0 K; the search lets the outer 3 to 4 Å of each crystal mix, which for a reactive metal can take up most or all of the contact, as that may be only 11 Å thick", "the search is short and can miss the lowest arrangement, and the barriers have no image lowering or band bending", "the k-mesh is shifted to leave out the zone's centre, so states at a band's very edge aren't sampled; a negative barrier means that the Fermi level lies in the band, and its size is rough", "VASP supplied the band edges' small steps from the k-mesh to the true extrema, and the spin–orbit shift", "in choosing the cells, any more or less N than a stoichiometric face has was priced at whichever end of the semiconductor's range of chemical potentials favours it least", "the search could add or remove outer atoms, so the element that meets the contact needn't be the one that usually ends this face"], "caution": "Some of these results are doubtful; see the notes after them.", "electron_barrier_eV": -1.0, "hole_barrier_eV": 4.15, "hse06_band_gap_eV": 3.15, "interface_energy_J_per_m2": 0.11, "interface_energy_with_no_reservoir_J_per_m2": 1.97, "values_are": "means over the cells", "cells_without_a_result": 0, "barrier_standard_error_eV": 0.27, "barrier_standard_error_is": "from the 0.27 eV by which such a contact's cells usually scatter", "chemical_potentials_against_the_elements_eV": {"Ga": -0.65, "N": -0.65, "Sc": -1.37, "B": -0.69}, "cells": [{"contact_face": "(0001)", "contact_strains_percent": [1.5, 1.5], "area_angstrom2": 26.4, "formula": "B24Ga26N27Sc16", "electron_barrier_eV": -1.0, "hole_barrier_eV": 4.15, "interface_energy_J_per_m2": 0.11, "rough_electron_barrier_at_the_opposite_face_eV": 3.69, "depth_of_the_deepest_atom_whose_bonding_differs_from_the_bulks_angstrom": 5.2, "k_mesh": [6, 6, 1], "largest_force_eV_per_angstrom": 0.103, "relaxation_settled": true, "thickest_mixed_layer_angstrom": 1.1, "contact_atoms": 40, "contact_atoms_over_3.6_angstrom_from_the_semiconductors": 27, "structure_from_the_learned_potential": {"lattice_angstrom": [[4.783, 2.761, 0.0], [-4.783, 2.761, 0.0], [1.584, 0.933, 39.671]], "species": ["B", "B", "B", "B", "B", "B", "Sc", "Sc", "Sc", "N", "N", "N", "Ga", "Ga", "Sc", "N", "N", "N", "Ga", "Ga", "Ga", "Ga", "Ga", "Ga", "N", "N", "N", "Ga", "Ga", "Ga", "N", "N", "N", "Ga", "Ga", "Ga", "N", "N", "N", "Ga", "Ga", "Ga", "N", "N", "N", "Ga", "Ga", "Ga", "N", "N", "N", "Ga", "Ga", "Ga", "N", "N", "N", "Ga", "Ga", "Ga", "N", "N", "N", "Sc", "Sc", "Sc", "B", "B", "B", "B", "B", "B", "Sc", "Sc", "Sc", "B", "B", "B", "B", "B", "B", "Sc", "Sc", "Sc", "B", "B", "B", "B", "B", "B", "Sc", "Sc", "Sc"], "cartesian_positions_angstrom": [[-1.583, 2.759, -14.981], [0.01, -0.002, -14.981], [1.605, 2.759, -14.981], [-3.176, 1.838, -14.91], [3.201, 1.838, -14.909], [0.012, 1.838, -14.909], [1.606, 0.929, -13.229], [-1.577, 0.918, -13.228], [0.006, 3.678, -13.228], [-1.531, 2.793, -11.735], [1.605, 2.7, -11.734], [-0.042, 0.031, -11.733], [3.199, 1.841, -10.816], [0.01, 1.841, -10.816], [-3.176, 1.842, -10.707], [3.187, 1.841, -8.948], [-0.001, 1.842, -8.949], [-3.192, 1.841, -8.739], [1.593, 2.731, -8.06], [-0.03, 0.018, -8.059], [-1.569, 2.778, -8.059], [-1.582, 2.768, -5.558], [-0.011, 0.008, -5.559], [1.595, 2.748, -5.56], [-3.189, 3.674, -4.855], [3.181, 3.686, -4.855], [0.006, 3.686, -4.855], [-3.188, 3.682, -2.917], [3.188, 3.682, -2.917], [0.0, 3.682, -2.917], [-1.594, 2.761, -2.277], [0.0, 0.0, -2.277], [1.594, 2.761, -2.277], [-1.594, 2.761, -0.32], [0.0, 0.0, -0.32], [1.594, 2.761, -0.32], [-3.188, 3.682, 0.32], [3.188, 3.682, 0.32], [0.0, 3.682, 0.32], [-3.188, 3.682, 2.277], [3.188, 3.682, 2.277], [0.0, 3.682, 2.277], [-1.594, 2.761, 2.917], [0.0, 0.0, 2.917], [1.594, 2.761, 2.917], [-1.593, 2.764, 4.848], [0.001, 0.003, 4.848], [1.595, 2.764, 4.848], [-3.188, 3.684, 5.521], [3.189, 3.684, 5.521], [0.0, 3.684, 5.521], [-0.0, 3.686, 7.437], [-1.595, 0.925, 7.437], [1.594, 0.925, 7.437], [-1.595, 2.765, 8.121], [-0.001, 0.004, 8.121], [1.594, 2.766, 8.121], [-1.592, 2.768, 10.018], [0.002, 0.006, 10.018], [1.596, 2.768, 10.018], [0.001, 3.688, 10.815], [1.595, 0.926, 10.815], [-1.593, 0.926, 10.815], [-3.19, 1.848, 12.416], [3.187, 1.848, 12.416], [-0.001, 1.848, 12.416], [-1.593, 2.766, 14.062], [1.595, 2.766, 14.062], [-4.782, 2.766, 14.062], [-0.001, 3.688, 14.136], [-1.595, 0.926, 14.136], [1.594, 0.926, 14.136], [3.188, 1.85, 15.893], [-0.001, 1.85, 15.893], [-3.189, 1.85, 15.893], [-1.593, 2.768, 17.644], [0.001, 0.007, 17.644], [1.595, 2.768, 17.644], [1.594, 0.928, 17.651], [-1.594, 0.928, 17.651], [-0.0, 3.69, 17.651], [3.188, 1.851, 19.417], [-0.0, 1.851, 19.417], [-3.189, 1.851, 19.417], [-1.593, 2.77, 21.184], [0.002, 0.009, 21.184], [1.596, 2.77, 21.184], [1.594, 0.93, 21.178], [-1.594, 0.93, 21.178], [0.0, 3.691, 21.178], [3.188, 1.853, 22.943], [-0.0, 1.853, 22.944], [-3.188, 1.853, 22.944]]}, "structure_relaxed_in_r2scan": {"lattice_angstrom": [[4.783, 2.761, 0.0], [-4.783, 2.761, 0.0], [1.586, 0.928, 39.604]], "species": ["B", "B", "B", "B", "B", "B", "Sc", "Sc", "Sc", "N", "N", "N", "Ga", "Ga", "Sc", "N", "N", "N", "Ga", "Ga", "Ga", "Ga", "Ga", "Ga", "N", "N", "N", "Ga", "Ga", "Ga", "N", "N", "N", "Ga", "Ga", "Ga", "N", "N", "N", "Ga", "Ga", "Ga", "N", "N", "N", "Ga", "Ga", "Ga", "N", "N", "N", "Ga", "Ga", "Ga", "N", "N", "N", "Ga", "Ga", "Ga", "N", "N", "N", "Sc", "Sc", "Sc", "B", "B", "B", "B", "B", "B", "Sc", "Sc", "Sc", "B", "B", "B", "B", "B", "B", "Sc", "Sc", "Sc", "B", "B", "B", "B", "B", "B", "Sc", "Sc", "Sc"], "cartesian_positions_angstrom": [[-1.586, 2.76, -14.948], [0.008, -0.001, -14.948], [1.603, 2.76, -14.948], [-3.18, 1.84, -14.907], [3.196, 1.839, -14.9], [0.008, 1.839, -14.9], [1.602, 0.92, -13.204], [-1.586, 0.919, -13.205], [0.007, 3.68, -13.205], [-1.54, 2.786, -11.733], [1.601, 2.704, -11.732], [-0.04, 0.024, -11.731], [3.195, 1.838, -10.806], [0.007, 1.838, -10.806], [-3.181, 1.838, -10.68], [3.19, 1.841, -8.931], [0.001, 1.841, -8.931], [-3.188, 1.842, -8.723], [1.595, 2.728, -8.041], [-0.029, 0.018, -8.041], [-1.563, 2.779, -8.04], [-1.582, 2.768, -5.554], [-0.011, 0.007, -5.554], [1.595, 2.749, -5.554], [-3.188, 3.673, -4.846], [3.182, 3.686, -4.846], [0.008, 3.686, -4.846], [-3.188, 3.682, -2.917], [3.188, 3.682, -2.917], [0.0, 3.682, -2.917], [-1.594, 2.761, -2.277], [0.0, 0.0, -2.277], [1.594, 2.761, -2.277], [-1.594, 2.761, -0.32], [0.0, 0.0, -0.32], [1.594, 2.761, -0.32], [-3.188, 3.682, 0.32], [3.188, 3.682, 0.32], [0.0, 3.682, 0.32], [-3.188, 3.682, 2.277], [3.188, 3.682, 2.277], [0.0, 3.682, 2.277], [-1.594, 2.761, 2.917], [0.0, 0.0, 2.917], [1.594, 2.761, 2.917], [-1.594, 2.763, 4.851], [0.0, 0.002, 4.851], [1.594, 2.763, 4.851], [-3.188, 3.684, 5.52], [3.188, 3.684, 5.52], [-0.0, 3.684, 5.52], [-0.0, 3.685, 7.452], [-1.594, 0.924, 7.452], [1.594, 0.924, 7.452], [-1.594, 2.765, 8.114], [-0.0, 0.004, 8.114], [1.594, 2.765, 8.114], [-1.594, 2.767, 10.044], [0.0, 0.006, 10.044], [1.594, 2.767, 10.044], [0.0, 3.688, 10.788], [1.594, 0.927, 10.788], [-1.594, 0.927, 10.789], [-3.188, 1.844, 12.454], [3.189, 1.843, 12.454], [-0.0, 1.844, 12.454], [-1.594, 2.766, 14.09], [1.594, 2.766, 14.091], [-4.783, 2.766, 14.091], [0.001, 3.686, 14.138], [-1.594, 0.924, 14.139], [1.594, 0.925, 14.138], [3.189, 1.846, 15.895], [-0.0, 1.847, 15.895], [-3.188, 1.847, 15.895], [-1.594, 2.768, 17.644], [-0.0, 0.007, 17.646], [1.594, 2.768, 17.646], [1.595, 0.927, 17.644], [-1.594, 0.927, 17.644], [0.0, 3.688, 17.644], [3.189, 1.848, 19.401], [-0.0, 1.848, 19.401], [-3.188, 1.848, 19.401], [-1.594, 2.768, 21.16], [0.0, 0.007, 21.16], [1.594, 2.768, 21.16], [1.594, 0.928, 21.164], [-1.594, 0.928, 21.165], [0.001, 3.689, 21.164], [3.188, 1.849, 22.912], [-0.0, 1.848, 22.912], [-3.188, 1.848, 22.912]]}}], "notes_on_the_results": {"notes": ["at electron barriers under 0.29 eV the Fermi level is inside r²SCAN's own conduction band, whose electrons may hold the barrier up", "the search could add or remove atoms at the chemical potentials given, as if from a reservoir, and the interface energy includes what that gained; had the two crystals been their only source, with pure elements left over, the same cells would give 1.97 J/m², or less if those elements reacted in turn"]}, "run_times": ["structure search with the learned potential PET-MAD, 2 runs (93 to 210 atoms): 489 to 1,189 s each on 16 vCPUs (AMD EPYC).", "r²SCAN relaxation in our DFT code (93 atoms): 91 s on 16 vCPUs (AMD EPYC).", "r²SCAN single point in our DFT code (93 atoms): 274 s on 16 vCPUs (AMD EPYC)."]}